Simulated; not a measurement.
{"reaction": "SiMeCl3 + HF → SiMeFCl2 + HCl", "what": "Exchange of Cl in trichloro(methyl)silane with HF, in the gas", "ligands": {"Me": "methyl"}, "about": "Each species is calculated as one uncharged molecule in vacuum, in its lowest form found, whatever its form in a real solid, liquid or vapour. Molecules are chosen to fill series, and some have never been made.", "series": ["Exchange of X in SiMeX3 with HF, in the gas", "Exchange of Cl in SiCl3Z with HF, in the gas", "Exchange of Cl in SiMeCl3 with a co-reactant, in the gas"], "method": {"program": "The DFT code, in Gaussian basis sets, with all electrons and scalar relativity (X2C).", "structures": "Shapes, conformers and spins were searched with the learned potential OrbMol-v2. The lowest few of each spin were then relaxed in PBE0-D3(BJ), which also gave the harmonic vibrations. That used x2c-TZVPPall on C and H, and the energies' basis on other atoms.", "energies": "Single points on those structures, each with a search for lower electronic states, in x2c-TZVPPall (quadruple zeta from K on) with added diffuse functions, and with no counterpoise correction. Open shells are unrestricted, and so is a singlet where that lowers it. Each species has the spin that is lowest in ωB97M-V, which is the main method. ωB97M(2) is a double hybrid.", "CCSD(T)": "On restricted Hartree–Fock orbitals, in x2c-TZVPPall, plus MP2's change on going to x2c-QZVPPall with added diffuse functions. Hf to Hg instead have cc-pwCVTZ-PP and cc-pwCVQZ-PP, with core potentials. The valence is correlated, with any shells just under it, and the rest is frozen. It isn't extrapolated to a complete basis.", "thermal_terms": "An ideal gas at 1 bar, of rigid rotors with PBE0-D3(BJ)'s unscaled harmonic vibrations. The entropy of modes under about 100 cm⁻¹ is damped by Grimme's formula. Only one conformer counts, so entropies and free energies of floppy molecules are rough. All the methods share these terms, and the spin–orbit shift.", "charges_and_bond_orders": "Intrinsic charges and spin populations come from the DFT code's own form of intrinsic atomic orbitals, and bond orders are Wiberg–Mayer indices in similar orbitals.", "spin_orbit_coupling": "Only degenerate radicals' first-order lowering is counted, from their PBE0 orbitals, or for a free atom from the DFT code's built-in PBE atom."}, "check_against_measurements": "On 30 measured exchange enthalpies (nearly all the mean, per ligand, of replacing all of a centre's halides, methyls or hydrides with HF or water), ωB97M-V is off by a mean of 5 kJ/mol (11%), and passes the marks that were set beforehand. Its changes between like molecules are 19% off, and 58 of the 58 clear ones have the right sign. The other methods' mean errors are PBE0-D3(BJ) 15% on 32, r²SCAN-D4 10% on 32, ωB97M(2) 9.7%, CCSD(T) 7.6%. Cases that the two ωB97M functionals were probably fitted to don't count for those.", "check_of_the_search": "Of 139 random reactions that were searched again, with 2.5 times the effort and other random starts, 0 of 263 species and 2 of 32 saddles came out over 4 kJ/mol lower. The largest fall in a barrier was 41 kJ/mol (13%). The reaction enthalpies moved by a mean of 0.1 kJ/mol (0.04%). That leaves out 1 whose repeat hadn't ended.", "products_less_reactants": {"enthalpy_at_298_K_kJ_per_mol": {"ωB97M-V": -49.8, "PBE0-D3(BJ)": -41.6, "r²SCAN-D4": -52.2, "ωB97M(2)": -50.0, "CCSD(T)": -51.7}, "agreement": "The 5 values agree on its sign. They span 11 kJ/mol, or 21% of ωB97M-V's.", "its_parts_kJ_per_mol": {"ωB97M-V electronic energy": -45.1, "spin–orbit shift": 0.0, "PBE0-D3(BJ) zero-point energy": -3.8, "heating to 298 K": -0.9}, "PBE0-D3(BJ)_entropy_at_298_K_J_per_mol_K": 11, "ωB97M-V_Gibbs_energy_at_1_bar_kJ_per_mol": {"298 K": -53, "500 K": -55, "700 K": -57}, "D3(BJ)_dispersion's_part_of_PBE0's_value_kJ_per_mol": 4.8}, "barrier": {"path": "One step, in the reactant's spin, in which one molecule of the co-reactant binds to the centre, and passes a hydrogen to the leaving ligand's donor atom. No other mechanism was searched, and one may be faster. Any complex of the two reactants isn't calculated here. Where a Lewis acid meets a base such as NH3 or H2O, the barrier from their complex can be higher by 100 kJ/mol or more.", "search": "It's the lowest found in 16 tries with the learned potential OrbMol-v2, refined in PBE0-D3(BJ). It was followed downhill to both sides in PBE0-D3(BJ) too.", "check_against_measurements": "This kind of step is unchecked, as the check had no such case. A check on 9 measured activation energies (of β-hydride elimination from alkyls of B, Al and Ga, and of the decay of SiH4, Si2H6 and GeH4) missed its marks, as only 5 gave a saddle in PBE0. With ωB97M-V added for such saddles, 9 of the same cases give one, and ωB97M-V is off by a mean of 10 kJ/mol (6.3%), and most on Si2H6, whose saddle lies under its products. Its changes between like molecules are 83% off, and too few are clear for a verdict.", "from_the_separate_reactants_to_the_saddle_without_tunnelling": {"enthalpy_at_298_K_kJ_per_mol": {"ωB97M-V": 113.6, "PBE0-D3(BJ)": 112.2, "r²SCAN-D4": 102.2, "ωB97M(2)": 122.3, "CCSD(T)": 126.6}, "agreement": "The 5 values agree on its sign. They span 24 kJ/mol, or 22% of ωB97M-V's.", "its_parts_kJ_per_mol": {"ωB97M-V electronic energy": 118.0, "spin–orbit shift": 0.0, "PBE0-D3(BJ) zero-point energy": 1.1, "heating to 298 K": -5.6}, "PBE0-D3(BJ)_entropy_at_298_K_J_per_mol_K": -137, "ωB97M-V_Gibbs_energy_at_1_bar_kJ_per_mol": {"298 K": 154, "500 K": 183, "700 K": 212}, "D3(BJ)_dispersion's_part_of_PBE0's_value_kJ_per_mol": -5.4}, "saddle_in_PBE0-D3(BJ)": {"imaginary_wavenumber_cm⁻¹": 302, "breaking": [{"bond": "F–H", "length_Å": 1.048, "order": 0.46}, {"bond": "Si–Cl", "length_Å": 2.408, "order": 0.45}], "forming": [{"bond": "Cl–H", "length_Å": 1.656, "order": 0.36}, {"bond": "Si–F", "length_Å": 1.916, "order": 0.33}], "moving_hydrogen's_intrinsic_charge_e": 0.4, "centre's_intrinsic_charge_e": 1.26, "atoms_Å": "Si 0.000 0.000 0.000; C -0.311 -1.227 -1.352; H -0.421 -2.227 -0.935; H -1.226 -0.963 -1.885; H 0.525 -1.187 -2.052; Cl 0.653 1.619 -1.121; Cl 1.509 -0.525 1.253; Cl -1.819 -0.989 1.228; F -0.823 1.327 1.111; H -1.479 0.608 1.499"}}, "rates": {"method": "Transition-state theory for this one path, with no tunnelling or recrossing, for a free precursor molecule in 100 Pa of the co-reactant. It's capped where the step or its reverse would outrun the collisions of hard spheres 5 Å across. Where the two bind by over about 90 kJ/mol, most of the precursor can be held as their complex, and reacts more slowly than this. It's the forward rate alone, in the high-pressure limit, so a small molecule at a reactor's pressure can be far slower, and a surface far faster. The rates aren't checked against measurements, and an error of 10 kJ/mol changes one 8-fold at 300 °C. The methods share their entropies, whose error can be tenfold too, and isn't in the spread.", "200 °C": {"log10_of_the_rate_per_s": {"ωB97M-V": -9.8, "PBE0-D3(BJ)": -9.7, "r²SCAN-D4": -8.5, "ωB97M(2)": -10.8, "CCSD(T)": -11.2}, "spread_across_methods_in_powers_of_ten": 2.7, "in_ωB97M-V": {"set_by": "the saddle", "ΔH_kJ_per_mol": 112, "log10_of_the_prefactor_of_exp(−ΔH/RT)_per_s": 2.6}}, "300 °C": {"log10_of_the_rate_per_s": {"ωB97M-V": -7.6, "PBE0-D3(BJ)": -7.5, "r²SCAN-D4": -6.6, "ωB97M(2)": -8.4, "CCSD(T)": -8.8}, "spread_across_methods_in_powers_of_ten": 2.2, "in_ωB97M-V": {"set_by": "the saddle", "ΔH_kJ_per_mol": 112, "log10_of_the_prefactor_of_exp(−ΔH/RT)_per_s": 2.6}}, "400 °C": {"log10_of_the_rate_per_s": {"ωB97M-V": -6.0, "PBE0-D3(BJ)": -5.9, "r²SCAN-D4": -5.1, "ωB97M(2)": -6.7, "CCSD(T)": -7.0}, "spread_across_methods_in_powers_of_ten": 1.9, "in_ωB97M-V": {"set_by": "the saddle", "ΔH_kJ_per_mol": 112, "log10_of_the_prefactor_of_exp(−ΔH/RT)_per_s": 2.7}}}, "species": [{"species": "SiMeCl3", "name": "trichloro(methyl)silane", "formula": "CH3Cl3Si", "spin": "singlet", "starts_relaxed": {"by the learned potential": 16, "by DFT, until clearly higher": 3}, "in_PBE0-D3(BJ)": {"bonds_to_the_centre": [{"ligand": "Me", "count": 1, "distances_Å": {"Si–C": 1.84}, "bond_order": 0.88, "relaxed_force_constant_N_per_m": 314, "ligand's_intrinsic_charge_e": -0.24}, {"ligand": "Cl", "count": 3, "distances_Å": {"Si–Cl": 2.04}, "bond_order": 0.89, "relaxed_force_constant_N_per_m": 287, "ligand's_intrinsic_charge_e": -0.31}], "angles_degrees": {"C–Si–Cl": [111], "Cl–Si–Cl": [108]}, "centre's_charge_e": {"intrinsic": 1.17, "Bader": 2.91}, "dipole_moment_D": 1.97, "highest_filled_level_eV": -9.18, "orbital_gap_eV": 8.76, "zero_point_energy_kJ_per_mol": 111.7, "entropy_at_298_K_J_per_mol_K": 350, "strongest_harmonic_infrared_bands_[cm⁻¹,km/mol]": [[449, 18], [580, 272], [764, 64], [813, 152], [1283, 27]], "atoms_Å": "Si 0.000 0.000 0.000; C 0.174 -1.254 -1.335; H 0.106 -2.258 -0.913; H -0.620 -1.124 -2.072; H 1.140 -1.140 -1.828; Cl 0.123 1.887 -0.764; Cl 1.474 -0.222 1.393; Cl -1.800 -0.192 0.939"}}, {"species": "HF", "name": "hydrogen fluoride", "formula": "HF", "smiles": "F", "spin": "singlet"}, {"species": "SiMeFCl2", "name": "dichlorofluoro(methyl)silane", "formula": "CH3Cl2FSi", "spin": "singlet", "starts_relaxed": {"by the learned potential": 16, "by DFT, until clearly higher": 3}, "in_PBE0-D3(BJ)": {"bonds_to_the_centre": [{"ligand": "Me", "count": 1, "distances_Å": {"Si–C": 1.835}, "bond_order": 0.87, "relaxed_force_constant_N_per_m": 321, "ligand's_intrinsic_charge_e": -0.26}, {"ligand": "F", "count": 1, "distances_Å": {"Si–F": 1.586}, "bond_order": 0.66, "relaxed_force_constant_N_per_m": 543, "ligand's_intrinsic_charge_e": -0.55}, {"ligand": "Cl", "count": 2, "distances_Å": {"Si–Cl": 2.035}, "bond_order": 0.91, "relaxed_force_constant_N_per_m": 295, "ligand's_intrinsic_charge_e": -0.32}], "angles_degrees": {"C–Si–Cl": [112], "C–Si–F": [110], "Cl–Si–Cl": [109], "Cl–Si–F": [107]}, "centre's_charge_e": {"intrinsic": 1.44, "Bader": 3.03}, "dipole_moment_D": 2.14, "highest_filled_level_eV": -9.39, "orbital_gap_eV": 9.01, "zero_point_energy_kJ_per_mol": 114.8, "entropy_at_298_K_J_per_mol_K": 348, "strongest_harmonic_infrared_bands_[cm⁻¹,km/mol]": [[590, 164], [753, 54], [803, 57], [814, 108], [925, 152]], "atoms_Å": "Si 0.000 0.000 0.000; C 0.205 -1.208 -1.366; H 0.130 -2.227 -0.985; H -0.572 -1.057 -2.117; H 1.181 -1.080 -1.836; F 0.110 1.482 -0.554; Cl 1.445 -0.219 1.415; Cl -1.823 -0.173 0.887"}}, {"species": "HCl", "name": "hydrogen chloride", "formula": "HCl", "smiles": "Cl", "spin": "singlet"}], "run_times": ["search over shapes, conformers and spins, with the learned potential OrbMol-v2, 4 runs (2 to 8 atoms): 9 to 23 s each on 4 vCPUs (AMD EPYC).", "PBE0-D3(BJ) relaxations and vibrations, in the DFT code, 4 runs (2 to 8 atoms): 4 to 171 s each on 4 vCPUs (AMD EPYC).", "single points in four functionals, with PBE0's charges and bond orders, in the DFT code, 5 runs (2 to 10 atoms): 8 to 84 s each on 4 vCPUs (AMD EPYC).", "CCSD(T) in a triple-zeta basis, and MP2 in a quadruple-zeta one, in the DFT code, 2 runs (8 atoms): 32 to 34 s each on 8 vCPUs (AMD EPYC).", "CCSD(T) in a triple-zeta basis, and MP2 in a quadruple-zeta one, in the DFT code, 2 runs (2 atoms): 3 s each on 4 vCPUs (AMD EPYC).", "search for the saddle point, with the learned potential OrbMol-v2 (10 atoms): 140 s on 4 vCPUs (AMD EPYC).", "PBE0-D3(BJ) saddle search and vibrations, in the DFT code (10 atoms): 271 s on 4 vCPUs (AMD EPYC).", "CCSD(T) in a triple-zeta basis, and MP2 in a quadruple-zeta one, in the DFT code (10 atoms): 41 s on 16 vCPUs (AMD EPYC)."]}